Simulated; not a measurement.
{"formula": "La3Cu2Zn2Si4", "space_group": "Immm", "property": "orbital make-up of the electronic states", "method": {"name": "r²SCAN, with Löwdin's projections of the states", "program": "our DFT code", "known_error": "In our tests on 61 crystals, our DFT code and VASP agreed within 0.05 eV on a centre and 1 point on a share nine times in ten, but another choice of orbitals often changes a share by 10 to 60% of itself, and typically moves a centre by 0.1 eV, or by 0.3 for an early metal's d and 0.7 for a metal's p."}, "notes": ["Our DFT code projects the states on free atoms' orbitals, made orthogonal by Löwdin's method, and our own script averages over energy, so counts and shares are approximate.", "A shell's centre is the mean energy of the middle 80% of its filled states, over all its element's atoms, and its marks are the means around their 10% and 90% points. Its count includes its share of the bonds, so a formally empty shell has one too.", "In our tests against measurement (in arXiv:1505.05245 and arXiv:2007.11150), r²SCAN put the d states of Zn and Cd 1.6 to 3.2 eV too high.", "Energies are from the Fermi level, and states are counted down to −12 eV, or −17 for La 5d, Zn 3d and Si 3p. A shell may have gaps between its marks, so its centre is a mean and needn't be a level. Weight in a distant band can pull a mark far out, and the centre too.", "Densities of states are of both spins, and are converged to about 5%, except beside narrow peaks and in dips. Those at the Fermi level are averaged over about 0.1 eV, so beside a steep edge they take in its tail.", "The rest of the states lies in shells that aren't named, such as most elements' outer s, or in no orbital, as between the atoms. Most metals' empty p shells aren't projected on, so their neighbours' counts and shares take in part of that weight.", "The d shell of La is wide enough to take in part of the neighbours' states, so its weight in the filled states and at the Fermi level can be too high.", "The f shell of La is empty in the free atom, so its count is mixed in from other states, and its weight in the filled states and at the Fermi level depends much on the projection."], "caution": "The crystal's structure or ground state is in some doubt; see the notes after the results.", "values": {"filled_shells": {"La 5d": {"electrons_per_atom": 2.4, "centre_eV": -2.33, "lower_mark_eV": -7.4, "upper_mark_eV": -0.3}, "La 4f": {"electrons_per_atom": 0.2, "centre_eV": -1.91, "lower_mark_eV": -5.6, "upper_mark_eV": -0.2}, "Cu 3d": {"electrons_per_atom": 9.7, "centre_eV": -3.44, "lower_mark_eV": -4.3, "upper_mark_eV": -2.3}, "Zn 3d": {"electrons_per_atom": 9.9, "centre_eV": -7.6, "lower_mark_eV": -8.0, "upper_mark_eV": -7.3}, "Si 3p": {"electrons_per_atom": 3.3, "centre_eV": -2.79, "lower_mark_eV": -6.1, "upper_mark_eV": -0.9}}, "states_at_the_fermi_level_per_eV_per_atom": 0.39, "mean_states_per_eV_per_atom_in_ranges_from_the_fermi_level": {"−1.5 to 0 eV": 0.56, "−0.3 to 0 eV": 0.42, "0 to 0.3 eV": 0.39, "0 to 1.5 eV": 0.34}, "shares_at_the_fermi_level_percent": {"La 5d": 52, "Si 3p": 21, "La 4f": 5, "Cu 3d": 5, "Zn 3d": 1, "the rest": 15}, "states_at_the_fermi_level_per_eV_per_atom_of_its_element": {"La 5d": 0.75, "La 4f": 0.075, "Cu 3d": 0.11, "Zn 3d": 0.017, "Si 3p": 0.23}}, "structure": {"cell": {"a": 4.208, "b": 4.301, "c": 24.225}, "sites": [["La", "2a", 0, 0, 0], ["La", "4j", 0.5, 0, 0.1534], ["Cu", "4i", 0, 0, 0.2503], ["Zn", "4j", 0.5, 0, 0.4013], ["Si", "4i", 0, 0, 0.4508], ["Si", "4j", 0.5, 0, 0.3008]], "relaxed_in": "r²SCAN", "starting_structure": "a calculated one from the Open Quantum Materials Database"}, "ground_state": {"method": "r²SCAN", "program": "our DFT code", "energy_above_hull_meV_per_atom": 11, "magnetic_order": "ferromagnetic"}, "notes_on_the_results": {"notes": ["Within 1.5 eV of the Fermi level the density of states, per eV and atom and averaged over about 0.1 eV, is highest (0.82) at the upper end of that range. Within 1.5 eV of the Fermi level it is lowest (0.18) at +0.90 eV.", "The remaining notes are on the crystal's structure and ground state.", "DFT often gives a metal weak moments that the real one lacks, so this one's may not be real."]}, "run_times": {"this_property": ["Our DFT code, r²SCAN single point with density of states (11 atoms, 9×9×9 k-mesh, 16×16×16 k-mesh for the density of states, spin-polarised): 2.3 min on 16 vCPUs (AMD EPYC)."]}}